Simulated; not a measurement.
{"formula": "TaW2Mo", "space_group": "Immm", "property": "optical response and colour of a metal", "method": {"name": "r²SCAN", "program": "dft", "known_error": "In our tests on 21 metals, its reflectance near 633 nm missed the measured one by 4 percentage points in the median, but by 19 to 28 in copper, TiN and AuAl₂, and in an earlier test by 38 in VN."}, "notes": ["The spectrum is that of independent particles, without local fields or spin–orbit coupling. The free electrons' damping isn't calculated, but taken as 0.1 eV. The transitions between bands are smeared by 0.1 eV, and their lifetimes, which would smooth peaks and dips, are left out.", "A reflectance is a flat surface's at normal incidence, and the colour is that of its mirror reflection in daylight. They and ε are means over polarisations. The film is free-standing and has that mean ε, and the sunlight is AM1.5G. The sphere is far smaller than the wavelength, and a value for a range is a mean over photon energy.", "The lowest plasmon is taken as the first energy at which ε₁ rises through zero with an ε₂ under 2, or under 5 if that zero is sharp. The strongest peak of energy loss can lie far higher. Over 8 eV ε₁ often grazes zero, so the plasmon can be many eV wide, and another zero could have counted. Its energy hasn't been tested against measurement."], "values": {"unscreened_plasma_energy_of_free_electrons_eV": 6.84, "least_unscreened_plasma_energy_over_polarisations_eV": 6.7, "polarisation_of_plasmon_and_onset": "none, as they are those of the mean ε", "lowest_plasmon_eV": 10.48, "interband_onset_eV": null, "reflectance_percent": {"450 nm": 52, "550 nm": 54, "633 nm": 57, "650 nm": 58}, "permittivity_at_633_nm": {"ε1": -1.2, "ε2": 24}, "interband_ε2": {"0.5 eV": 35, "0.75 eV": 31, "1 eV": 34, "1.25 eV": 34, "1.5 eV": 31, "2 eV": 23, "3 eV": 21, "5 eV": 20}, "plasmonic_quality_−ε1/ε2_at_633_nm": 0.05, "colour_CIELAB": {"L*": 79, "a*": 1, "b*": 2, "C*": 3}, "sunlight_absorbed_by_an_opaque_piece_percent": 37, "daylight_through_a_10_nm_film_percent": 19, "width_of_hyperbolic_range_eV": 0.0, "absorption_of_a_small_sphere_in_water_um2_per_um3": {"400 to 700 nm": 11, "700 to 1350 nm": 4.3}, "mean_interband_ε2_from_800_to_2500_nm": 33}, "structure": {"cell": {"a": 3.189, "b": 4.493, "c": 9.076}, "sites": [["Ta", "2a", 0, 0, 0], ["W", "4j", 0.5, 0, 0.2541], ["Mo", "2c", 0.5, 0.5, 0]], "relaxed_in": "r²SCAN", "starting_structure": "a calculated one from the Alexandria database"}, "ground_state": {"method": "r²SCAN", "program": "dft", "energy_above_hull_meV_per_atom": 6, "magnetic_order": "none"}, "notes_on_the_results": {"notes": ["The free electrons' plasma energy is 6.84 eV (6.9 along a, 6.9 along b and 6.7 along c). The mean ε₁ first rises through zero at 2.03 eV, but with an ε₂ of 23 that is too damped to count as a plasmon. The lowest zero that is sharp, or has little loss, is the plasmon at 10.48 eV.", "Up to 8 eV, the mean ε₂ of the transitions between bands has a local peak of 22 at 5.3 eV. It is already over 1 at 0.3 eV, the lowest energy that is looked at, so no onset is given. A clear window, in which it stays under 1 just above the plasmon, is looked for only where the plasmon lies under 5 eV.", "At 633 nm, by axis, ε is −1.3 + 26i along a, −3.2 + 23i along b and 1.0 + 23i along c. Depending on the polarisation, it reflects 58% along a, 59% along b and 55% along c, a contrast of 4 points.", "The absorption of a small sphere of it in water has no strong, clear peak between 0.5 and 5 eV, but rises to 26 μm² per μm³ by 5 eV. The sphere's plasmon needs ε₁ near −3.5 and a small ε₂.", "From 1.92 eV to 2.22 eV, ε₁ is negative for one polarisation and positive for another, and that is the widest of several such stretches. But to count as hyperbolic it has to be larger in size than ε₂ in both, and no such range is 0.05 eV wide. Within that stretch it comes nearest at 2.02 eV, where ε is −0.63 + 25i along a, −2.1 + 22i along b and 2.2 + 23i along c."]}, "run_times": {"this_property": ["r²SCAN single point with independent-particle optics (4 atoms, 960 k-points, 41 empty bands, k·p interpolation between the k-points): 11 min on 4 vCPUs (Intel Xeon)."]}}